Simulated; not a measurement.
{"formula": "La12MgIn3", "space_group": "P4/mmm", "property": "surface energy and work function", "of": {"face": "(1 1 4)", "termination": "La12MgIn3, with La12MgIn3 at 2.94 Å beneath it as cut"}, "method": {"name": "r²SCAN on a slab", "program": "dft", "known_error": "In our r²SCAN tests on four faces of Fe and Ni, work functions were 0.25 to 1.0 eV too low, and Fe's mean surface energy matched measurement; other magnets' are untested."}, "notes": ["The slab was started in the crystal's magnetic order, and no other was tried at the face.", "The surface stress is rough: in our test on one face of a metal, it went from 0.8 to 1.9 N/m with the mesh and the thickness.", "The slab is bare and stoichiometric. A learned potential (PET-OMat) chose its cut and starting positions, from which r²SCAN relaxed it. A reconstruction may have been missed, and no other thickness was tried."], "caution": "Some of these results are doubtful; see the notes after them.", "structure": {"cell": {"a": 5.106, "c": 20.274}, "sites": [["La", "1a", 0, 0, 0], ["La", "1b", 0, 0, 0.5], ["La", "2g", 0, 0, 0.2486], ["La", "4i", 0, 0.5, 0.1271], ["La", "4i", 0, 0.5, 0.3755], ["Mg", "1c", 0.5, 0.5, 0], ["In", "1d", 0.5, 0.5, 0.5], ["In", "2h", 0.5, 0.5, 0.2511]], "relaxed_in": "r²SCAN", "starting_structure": "a calculated one from the Alexandria database", "slab": {"atoms": 64, "thickness_A": 11.8, "surface_cell": {"a": 7.22, "b": 24.89, "gamma": 90.0}}}, "values": {"surface_energy_J_per_m2": 0.76, "work_function_eV": 3.06, "tensile_surface_stress_averaged_over_directions_N_per_m": 0.5, "outer_atoms_move_out_from_slab_middle_A": {"In": -0.23, "La": {"least": -0.09, "greatest": 0.09}, "Mg": -0.07}}, "ground_state": {"method": "r²SCAN", "program": "dft", "energy_above_hull_meV_per_atom": 16, "magnetic_order": "ferrimagnetic", "kind_of_order_is_decided_in_this_method": false}, "notes_on_the_results": {"notes": ["Those differ slightly, which adds to the error of any difference between the runs, and can by itself fail a check.", "The cut breaks 13.4 La–La (3.55 to 3.63 Å), 10.0 La–In (3.58 to 3.61 Å) and 3.3 La–Mg (3.61 to 3.63 Å) bonds per nm², for the two new faces together.", "The remaining notes are on the crystal's structure and ground state.", "The magnetic order is undecided, since the lowest states are too close to rank with confidence. DFT often gives a metal weak moments that the real one lacks, so this one's may not be real."]}, "run_times": {"this_property": ["The learned potential PET-OMat, first guess at the structure, which DFT may not use (16 atoms): 11 s on 4 vCPUs (AMD EPYC).", "The learned potential PET-OMat, screening and relaxations of candidate slabs, 4 runs: from 25 s (at most 96 atoms, 1 face) to 2.7 min (at most 96 atoms, 14 faces) on 16 vCPUs, summing to 4.8 min.", "r²SCAN relaxation in a fixed cell, 4 runs (spin-polarised, cell with vacuum): from 3.2 min (16 atoms, 64 k-points, 5 steps) to 34 min (48 atoms, 16 k-points, 8 steps) on 16 vCPUs, summing to 69 min.", "r²SCAN single point, 6 runs (spin-polarised): from 89 s (16 atoms, 484 k-points) to 20 min (64 atoms, 24 k-points, cell with vacuum) on 16 vCPUs, summing to 39 min.", "r²SCAN single point (16 atoms, 552 k-points, spin-polarised): 46 min on 16 vCPUs (Intel Xeon).", "Together these used 42 vCPU-hours.", "These runs were for 4 cuts of its faces together."]}}